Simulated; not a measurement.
{"formula": "MgPt6Cu", "space_group": "Fm-3m", "property": "optical response and colour of a metal", "method": {"name": "r²SCAN", "program": "dft", "known_error": "In our tests on 21 metals, its reflectance near 633 nm missed the measured one by 4 percentage points in the median, but by 19 to 28 in copper, TiN and AuAl₂, and in an earlier test by 38 in VN."}, "notes": ["The spectrum is that of independent particles, without local fields or spin–orbit coupling. The free electrons' damping isn't calculated, but taken as 0.1 eV. The transitions between bands are smeared by 0.1 eV, and their lifetimes, which would smooth peaks and dips, are left out.", "A reflectance is a flat surface's at normal incidence, and the colour is that of its mirror reflection in daylight. They and ε are means over polarisations. The film is free-standing and has that mean ε, and the sunlight is AM1.5G. The sphere is far smaller than the wavelength, and a value for a range is a mean over photon energy.", "The lowest plasmon is taken as the first energy at which ε₁ rises through zero with an ε₂ under 2, or under 5 if that zero is sharp. The strongest peak of energy loss can lie far higher. Over 8 eV ε₁ often grazes zero, so the plasmon can be many eV wide, and another zero could have counted. Its energy hasn't been tested against measurement."], "caution": "The crystal's structure or ground state is in some doubt; see the notes after the results.", "structure": {"cell": {"a": 7.797}, "sites": [["Mg", "4a", 0, 0, 0], ["Pt", "24d", 0, 0.25, 0.25], ["Cu", "4b", 0.5, 0.5, 0.5]], "relaxed_in": "r²SCAN", "starting_structure": "a calculated one, made by putting other elements into a structure from the Materials Project or the Crystallography Open Database and relaxing it with the learned potential PET-OMat"}, "values": {"unscreened_plasma_energy_of_free_electrons_eV": 6.28, "lowest_plasmon_eV": 21.46, "interband_onset_eV": null, "reflectance_percent": {"450 nm": 65, "550 nm": 70, "633 nm": 74, "650 nm": 74}, "permittivity_at_633_nm": {"ε1": -18, "ε2": 21}, "interband_ε2": {"0.5 eV": 75, "0.75 eV": 77, "1 eV": 58, "1.25 eV": 34, "1.5 eV": 31, "2 eV": 19, "3 eV": 10, "5 eV": 4.4}, "plasmonic_quality_−ε1/ε2_at_633_nm": 0.87, "colour_CIELAB": {"L*": 87, "a*": 1, "b*": 5, "C*": 5}, "sunlight_absorbed_by_an_opaque_piece_percent": 25, "daylight_through_a_10_nm_film_percent": 22, "absorption_of_a_small_sphere_in_water_um2_per_um3": {"400 to 700 nm": 15, "700 to 1350 nm": 2.6}, "mean_interband_ε2_from_800_to_2500_nm": 54}, "ground_state": {"method": "r²SCAN", "program": "dft", "energy_above_hull_meV_per_atom": 11, "magnetic_order": "none"}, "notes_on_the_results": {"notes": ["The mean ε₁ first rises through zero at 5.70 eV, but with an ε₂ of 4.2 that is too damped to count as a plasmon. With such a loss a zero counts only if its width is under a fifth of its energy, and this one's width is 2.56 eV. The lowest zero that is sharp, or has little loss, is the plasmon at 21.46 eV.", "Up to 8 eV, the mean ε₂ of the transitions between bands has a local peak of 5.2 at 6.1 eV. It is already over 1 at 0.3 eV, the lowest energy that is looked at, so no onset is given. A clear window, in which it stays under 1 just above the plasmon, is looked for only where the plasmon lies under 5 eV.", "The absorption of a small sphere of it in water has no strong, clear peak between 0.5 and 5 eV, but rises to 107 μm² per μm³ by 5 eV. The sphere's plasmon needs ε₁ near −3.5 and a small ε₂.", "The remaining notes are on the crystal's structure and ground state.", "Another structure of this formula, one from Alexandria in space group P4/mmm, lies 11 meV per atom below the crystal."]}, "run_times": {"this_property": ["r²SCAN single point with independent-particle optics (8 atoms, 8×8×8 k-mesh, 138 bands, k·p interpolation between the k-points): 69 s on 4 vCPUs (AMD EPYC)."]}}